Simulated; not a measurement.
{"formula": "BaLaMn2Se5", "space_group": "P4/mmm", "property": "band gap", "method": {"name": "HSE06, without phonons or spin–orbit coupling", "program": "dft", "known_error": "In our tests HSE06 left no gap in two magnets that are measured to have one of about 1 eV or more."}, "notes": ["The calculation keeps the crystal's symmetry, so it could miss a gap that needs orbitals or charges to order, or atoms to pair.", "The remaining notes are on the crystal's structure and ground state.", "Without a U, r²SCAN+rVV10 can turn an insulating sulfide or selenide with moments into a metal, as r²SCAN did GaV₄S₈ in our tests, though most such metals had no gap in HSE06 either.", "r²SCAN+rVV10 can give a metal moments that are too large, or that the real one lacks, and can choose the wrong order."], "caution": "The crystal's structure or ground state is in some doubt; see the notes after the results.", "values": {"band_gap_eV": 0.0}, "structure": {"cell": {"a": 4.957, "c": 9.583}, "sites": [["Ba", "1a", 0, 0, 0], ["La", "1b", 0, 0, 0.5], ["Mn", "2h", 0.5, 0.5, 0.2562], ["Se", "1c", 0.5, 0.5, 0], ["Se", "4i", 0, 0.5, 0.3045]], "relaxed_in": "r²SCAN+rVV10", "starting_structure": "a calculated one from the Open Quantum Materials Database"}, "ground_state": {"method": "r²SCAN+rVV10", "program": "dft", "energy_above_hull_meV_per_atom": 66, "band_gap_eV": 0.0, "magnetic_order": "antiferromagnetic"}, "notes_on_the_results": {"notes": ["The remaining notes are on the crystal's structure and ground state.", "The Mn ions lie on a symmetry axis and, by a rough count from the net moment, may have their d level partly filled, and no run started from a Jahn–Teller distortion that alternates from ion to ion. So r²SCAN+rVV10 could have missed a gap that needs such a distortion, or an order of the orbitals or charges."]}, "run_times": {"this_property": ["HSE06 single point with band energies, 2 runs (9 atoms, 64 k-points, bands at 5 k-points, spin-polarised): 74 to 78 s each on 16 vCPUs (AMD EPYC).", "PBEsol+U single point, 2 runs (9 atoms, 18 k-points, spin-polarised): 7 to 10 s each on 4 vCPUs (AMD EPYC).", "PBEsol+U search for the lowest filling of the orbitals (9 atoms, 18 k-points, spin-polarised, light settings): 9 s on 4 vCPUs (AMD EPYC).", "Together these used 42 vCPU-minutes."]}}